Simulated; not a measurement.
{"formula": "ZnScAlS4", "space_group": "Imma", "property": "dielectric response", "method": {"name": "r²SCAN perturbation theory, at 0 K", "program": "dft", "known_error": "In our tests against measurements, in r²SCAN, electronic permittivities over 5, in transition metals' compounds, were typically 16% too high (12 crystals), and static ones under 20 in those compounds were 13% off (10, mostly measured at room temperature)."}, "notes": ["In our tests on crystals that have gaps under 1.5 eV and no Pb or Bi, the electronic permittivity was up to 40% off.", "The indices and the reflectance, at normal incidence, hold well below the gap and above the vibrations, and the polarisability is by Clausius and Mossotti's relation. A single permittivity is a mean over directions, and the single index and the reflectance follow from the mean electronic permittivity. The principal indices are listed lowest first, and the birefringence is their spread.", "Tensors have x along a and y in the plane of a and b, and a Born tensor is that of the atom at its site's listed position, with a row for each direction of the field. An element's sites are numbered in the structure's order.", "The listed frequencies are harmonic, at Γ and transverse, with each degenerate set given once. Stability away from Γ wasn't calculated.", "The remaining notes are on the crystal's structure and ground state.", "The gap in r²SCAN is typically 20 to 30% too narrow, by our tests."], "caution": "Some of these results are doubtful; see the notes after them.", "values": {"static_permittivity": 13.2, "electronic_permittivity": 6.39, "ionic_permittivity": 6.82, "refractive_index": 2.53, "principal_refractive_indices": [2.508, 2.513, 2.56], "birefringence": 0.052, "reflectance_below_the_gap": 0.187, "electronic_polarisability_Å3_per_formula_unit": 20.8, "static_permittivity_tensor": [[14.4, 0, 0], [0, 12.1, 0], [0, 0, 13.0]], "electronic_permittivity_tensor": [[6.55, 0, 0], [0, 6.32, 0], [0, 0, 6.29]], "born_charges_e": [{"site": "Zn", "mean": 2.42, "tensor": [[2.43, 0, 0], [0, 2.42, 0], [0, 0, 2.4]]}, {"site": "Sc", "mean": 3.7, "tensor": [[4.32, 0, 0.72], [0, 3.2, 0], [0.64, 0, 3.6]]}, {"site": "Al", "mean": 3.14, "tensor": [[2.75, 0, 0], [0, 3.45, 0.6], [0, 0.53, 3.23]]}, {"site": "S1", "mean": -2.38, "tensor": [[-2.32, 0, 0], [0, -2.58, 0.28], [0, 0.27, -2.25]]}, {"site": "S2", "mean": -2.25, "tensor": [[-2.43, 0, 0.33], [0, -1.96, 0], [0.31, 0, -2.36]]}], "infrared_active_frequencies_cm-1": [97, 107, 114, 119, 120, 161, 233, 257, 264, 267, 273, 274, 286, 298, 304, 331, 381, 381, 385, 406], "permittivity_that_each_adds": [0.12, 0.0, 0.1, 0.11, 0.06, 0.06, 1.25, 0.0, 0.98, 0.44, 0.63, 0.04, 0.58, 1.49, 0.0, 0.31, 0.24, 0.24, 0.14, 0.02], "other_optical_frequencies_cm-1": [112, 120, 129, 131, 170, 190, 191, 208, 210, 229, 260, 265, 275, 283, 308, 328, 328, 330, 385], "highest_polar_longitudinal_frequency_cm-1": 437}, "structure": {"cell": {"a": 7.251, "b": 7.246, "c": 10.311}, "sites": [["Zn", "4e", 0, 0.25, 0.6263], ["Sc", "4c", 0.25, 0.25, 0.25], ["Al", "4a", 0, 0, 0], ["S", "8h", 0, 0.0051, 0.2365], ["S", "8i", 0.2276, 0.25, 0.0012]], "relaxed_in": "r²SCAN", "starting_structure": "a calculated one from the Alexandria database"}, "ground_state": {"method": "r²SCAN", "program": "dft", "energy_above_hull_meV_per_atom": 38, "magnetic_order": "none"}, "notes_on_the_results": {"notes": ["The k-mesh may be coarse for the vibrations. It wasn't refined further, since a small error in their forces would change the static permittivity by under 4%.", "The least direct gap is only 1.44 eV in r²SCAN, whose gaps are usually too narrow, so the electronic permittivity and the figures that grow with it may be too large. In our tests r²SCAN's ε∞ was 7% above measurement in GaAs, but 29% in Cu₂O, whose band edge has d states.", "Of the 6.82 that the ions add to the mean permittivity, 1.49 comes from the vibration at 298 cm⁻¹ (kinetic energy 64% Al and 30% S), 1.25 from that at 233 cm⁻¹ (46% S, 27% Sc and 25% Zn) and 0.98 from that at 264 cm⁻¹ (40% S, 33% Sc and 20% Zn). The lowest vibration that adds 0.1 or more is at 97 cm⁻¹ (47% Zn, 27% Sc and 25% S), and adds 0.12. The polar vibrations' mean frequency, weighted by what each adds and taken over inverse squares, is 240 cm⁻¹.", "The lowest optical vibration's kinetic energy is 47% Zn, 27% Sc and 25% S, and the highest one's 51% S, 32% Sc and 17% Al.", "The structure's symmetry forbids piezoelectricity."]}, "run_times": {"this_property": ["r²SCAN DFPT Γ-point phonons, permittivity and Born charges with their ground state (14 atoms, 108 k-points, further k-points of its own for the field's response): 47 s on 16 vCPUs (AMD EPYC)."]}}